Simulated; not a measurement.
{"formula": "VCl2", "space_group": "P-3m1", "property": "magnetocrystalline anisotropy and orbital moments", "method": {"name": "r²SCAN with spin–orbit coupling, in the projected form, by second variation", "program": "dft", "known_error": "On insulators with first-row d³ or high-spin d⁵ ions in our tests, it missed the measured anisotropy by up to 0.35 meV per magnetic atom. On eight of those in the DFT code, second variation missed by up to 0.13 meV, which was half of that crystal's measured value, and gave the wrong sign for one with a tiny anisotropy. r²SCAN has no unique form for spins that can tilt. On 60 random magnets with small cells, in the DFT code but with older PAW data and coarser k-meshes, the spin–orbit part in its multicollinear form, which we trust less, differed from the projected form's by a median of 21%, and had the other sign for 6. In the projected form, second variation came within 10% of self-consistent runs for 56 of the 58 of those that had both."}, "notes": ["These values belong to the calculated collinear order, which may well not be the real one, and another order would have others.", "Spin–orbit coupling is added to the collinear state by second variation. In r²SCAN the spin moments within atomic spheres are V ±2.45 μB. This calculation leaves out the U, so its moments and gap differ from the ground state's. Without spin–orbit coupling, and on a rough k-mesh, the gap is about 2.6 eV.", "The anisotropy is for 0 K, and includes the dipolar energy. We haven't tested the orbital moments against measurements.", "The remaining notes are on the crystal's structure and ground state.", "In our tests on five chlorides and bromides, the gap in r²SCAN with a U was up to 1.5 eV too narrow.", "r²SCAN+U+rVV10 can choose the wrong magnetic order, or give one to a crystal that really has none."], "caution": "The crystal's structure or ground state is in some doubt; see the notes after the results.", "values": {"anisotropy_constant_MJ_per_m3": 0.031, "anisotropy_energy_meV_per_magnetic_atom": 0.012, "easy_axis": "[−0.05 −0.10 1]", "hard_axis": "a", "direction_is_clear_of_the_known_error": false, "orbital_moments_μB": {"spins along [−0.05 −0.10 1]": {"V": -0.022}, "spins along [0.50 1 0.03]": {"V": -0.022}}}, "structure": {"cell": {"a": 3.585, "c": 5.802}, "sites": [["V", "1a", 0, 0, 0], ["Cl", "2d", "1/3", "2/3", 0.2395]], "relaxed_in": "r²SCAN+U+rVV10 (U = 1 eV on V)", "starting_structure": "a calculated one from the Materials Project"}, "measured": ["The measured direction of the moments is in the ac plane, in a 120° structure, by neutron polarisation analysis (quoted by Collins and Petrenko, arXiv:cond-mat/9706153, 1997).", "A measured direction is that of the real order, which may not be the calculated one, and can change with temperature."], "ground_state": {"method": "r²SCAN+U+rVV10", "program": "dft", "energy_above_hull_meV_per_atom": 0, "magnetic_order": "antiferromagnetic"}, "notes_on_the_results": {"notes": ["In the calculated order, spins are opposed in 2/3 of the V–V pairs at 3.58 Å. The real crystal's pattern can be another.", "The easiest direction comes out as [−0.05 −0.10 1]. Spins along [0.50 1 0.03] cost 0.0124 meV per magnetic atom more, and along a, the hardest, 0.0321. The barrier between the first two is K = 0.0307 MJ/m³. K is less than semilocal functionals usually miss by in an insulator, so which direction is easier isn't settled. The order has less symmetry than the crystal, and this is for the domain whose spins are reversed by the shortest step along [110] and kept by that along a.", "In meV per magnetic atom, the energy along [0.50 1 0.03] less that along [−0.05 −0.10 1] is made of +0.0136 from spin–orbit coupling in second variation and −0.0012 from the dipolar fields between the atoms (without a sample's shape). Half the change in each element's spin–orbit energy is V +0.0107, Cl +0.0030. That splits what two elements cause together equally between them, and would add up to the first part if second order were exact.", "Orbital moments are means over a site's atoms, projected on orthogonalised (Löwdin) atomic orbitals, in second variation, and positive where parallel to the atom's spin.", "The dipolar part is summed over the spin density of the run without spin–orbit coupling. It leaves out each atom's field on itself, taking an atom to be all the points that lie nearest to it. With touching spheres as the atoms, it would be −0.0005 meV per magnetic atom, in place of −0.0012.", "In its projected form, r²SCAN sees the spin density only along the direction that is being tested, so a tilt of the spins away from that direction has no exchange field.", "The finest k-mesh has 384 points, with a smearing of 0.05 eV. The directions are compared by their free energies at that smearing. The PAW data and the cutoff, of 429 eV, are the defaults of the DFT code.", "The remaining notes are on the crystal's structure and ground state.", "A non-collinear magnetic order, of which none was calculated, is likely to be lower.", "In its magnetic order, a distortion strains the crystal by up to 0.7% and shifts atoms by up to 0.03 Å, which is averaged out in the structure that is given."]}, "run_times": {"this_property": ["r²SCAN single point (12 atoms, 48 k-points, spin-polarised): 15 s on 4 vCPUs (Intel Xeon).", "NumPy and SciPy, dipolar sum over the spin density: 7 s on 4 vCPUs (Intel Xeon).", "r²SCAN single point with force-theorem magnetic anisotropy, continued from the converged state (12 atoms, 48 k-points, 384-point k-mesh for the non-self-consistent bands, spin-polarised): 2.4 min on 4 vCPUs (Intel Xeon).", "Together these used 11 vCPU-minutes."]}}